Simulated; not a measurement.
{"formula": "HfPt2Cu", "space_group": "P4/mmm", "property": "optical response and colour of a metal", "method": {"name": "r²SCAN", "program": "dft", "known_error": "In our tests on 21 metals, its reflectance near 633 nm missed the measured one by 4 percentage points in the median, but by 19 to 28 in copper, TiN and AuAl₂, and in an earlier test by 38 in VN."}, "notes": ["The spectrum is that of independent particles, without local fields or spin–orbit coupling. The free electrons' damping isn't calculated, but taken as 0.1 eV. The transitions between bands are smeared by 0.1 eV, and their lifetimes, which would smooth peaks and dips, are left out.", "A reflectance is a flat surface's at normal incidence, and the colour is that of its mirror reflection in daylight. They and ε are means over polarisations. The film is free-standing and has that mean ε, and the sunlight is AM1.5G. The sphere is far smaller than the wavelength, and a value for a range is a mean over photon energy.", "r²SCAN puts the filled d bands of Cu too high, so any transitions from them begin too low, in a true metal by some tenths of an eV.", "The lowest plasmon is taken as the first energy at which ε₁ rises through zero with an ε₂ under 2, or under 5 if that zero is sharp."], "caution": "The crystal's structure or ground state is in some doubt; see the notes after the results.", "values": {"unscreened_plasma_energy_of_free_electrons_eV": 5.2, "least_unscreened_plasma_energy_over_polarisations_eV": 3.42, "polarisation_of_plasmon_and_onset": "across c", "lowest_plasmon_eV": null, "interband_onset_eV": 0.46, "reflectance_percent": {"450 nm": 49, "550 nm": 53, "633 nm": 50, "650 nm": 50}, "permittivity_at_633_nm": {"ε1": 12, "ε2": 21}, "interband_ε2": {"0.5 eV": 2.1, "0.75 eV": 6.4, "1 eV": 8.0, "1.25 eV": 12, "1.5 eV": 16, "2 eV": 21, "3 eV": 13, "5 eV": 14}, "colour_CIELAB": {"L*": 77, "a*": -5, "b*": 2, "C*": 5}, "sunlight_absorbed_by_an_opaque_piece_percent": 48, "daylight_through_a_10_nm_film_percent": 18, "width_of_hyperbolic_range_eV": 0.2, "absorption_of_a_small_sphere_in_water_um2_per_um3": {"400 to 700 nm": 12, "700 to 1350 nm": 6.0}, "mean_interband_ε2_from_800_to_2500_nm": 9.1}, "structure": {"cell": {"a": 3.362, "c": 5.583}, "sites": [["Hf", "1a", 0, 0, 0], ["Pt", "2h", 0.5, 0.5, 0.2615], ["Cu", "1b", 0, 0, 0.5]], "relaxed_in": "r²SCAN", "starting_structure": "a calculated one from the Alexandria database"}, "ground_state": {"method": "r²SCAN", "program": "dft", "energy_above_hull_meV_per_atom": 37, "magnetic_order": "none"}, "notes_on_the_results": {"notes": ["The free electrons' plasma energy is 5.20 eV (5.9 across c and 3.4 along c). The plasmon is given for light polarised across c, where the crystal conducts best. That polarisation's ε₁ first rises through zero at 1.17 eV, but with an ε₂ of 11 that is too damped to count as a plasmon. That polarisation has no plasmon up to 24 eV.", "Up to 8 eV, the mean ε₂ of the transitions between bands has local peaks of 27 at 2.4 eV and 19 at 3.7 eV. For light polarised across c, the ε₂ of the transitions between bands first reaches 1 at 0.46 eV.", "At 633 nm, depending on the polarisation, it reflects 49% across c and 52% along c, a contrast of 3 points.", "Between 0.5 and 5 eV, a small sphere of it in water absorbs with its most prominent peak at 3.07 eV, where its cross-section for each volume is 20 μm² per μm³ and ε is −0.14 + 13i for the polarisation that absorbs most. By 5 eV that cross-section has risen further, to 39. The sphere's plasmon needs ε₁ near −3.5 and a small ε₂.", "From 0.78 eV to 0.98 eV the crystal is hyperbolic: ε₁ is negative for one polarisation and positive for another, and in both larger in size than ε₂. The loss matters least at 0.90 eV, where ε is −18 + 10i across c and 18 + 10i along c. Its lower end is set by the positive ε₁, and just beyond it ε is 11 + 12i along c. Its upper end is set by the negative ε₁, and just beyond it ε is −9.9 + 10i across c.", "The remaining notes are on the crystal's structure and ground state.", "The crystal lies 37 meV per atom above another structure of this formula, one from OQMD in space group I4/mmm."]}, "run_times": {"this_property": ["r²SCAN single point with independent-particle optics (4 atoms, 968 k-points, 484-point k-mesh for the optics, 77 bands, k·p interpolation between the k-points): 41 s on 4 vCPUs (Intel Xeon)."]}}